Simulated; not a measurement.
{"formula": "Rb3MgH5", "space_group": "I4/mcm", "property": "large polarons", "method": {"name": "r²SCAN, by Fröhlich's model and Feynman's solution of it, from the band masses, the Born charges and the vibrations at Γ", "program": "dft", "known_error": "In our tests on six simple semiconductors and halides, the electrons' coupling lay within 20% of the value that follows from measurements in five (listed by Devreese, arXiv:cond-mat/0004497) and was half of it in CuCl (whose measured phonon we took from memory), and holes, edges of d or f bands and compounds of Pb, Bi or Po weren't tested."}, "notes": ["Masses are in electron masses, at the polar phonons' energy from each band edge, and α is the Fröhlich coupling. The model leaves out short-range forces, which can trap a carrier whatever its α.", "Here k is in the reciprocal vectors of the cell that is given.", "The remaining notes are on the crystal's structure and ground state.", "The gap in r²SCAN is typically 20 to 30% too narrow, by our tests."], "values": {"electron_frohlich_coupling": null, "electron_polaron_binding_meV": null, "electron_polaron_mass_m_e": null, "hole_frohlich_coupling": 4.39, "hole_polaron_binding_meV": 317, "hole_polaron_mass_m_e": 4.0, "mean_longitudinal_polar_phonon_meV": 68}, "structure": {"cell": {"a": 7.885, "c": 12.296}, "sites": [["Rb", "4a", 0, 0, 0.25], ["Rb", "8h", 0.1794, 0.6794, 0], ["Mg", "4b", 0, 0.5, 0.25], ["H", "4c", 0, 0, 0], ["H", "16l", 0.1308, 0.6308, 0.3418]], "relaxed_in": "r²SCAN", "starting_structure": "a calculated one from the Materials Project"}, "ground_state": {"method": "r²SCAN", "program": "dft", "energy_above_hull_meV_per_atom": 15, "magnetic_order": "none"}, "notes_on_the_results": {"notes": ["ε∞ is 2.71 and ε₀ is 8.41, and 1/ε∞ − 1/ε₀, as a mean over directions, is 0.250. The longitudinal polar modes that screen most lie between 21 and 161 meV. One mean stands for them only roughly.", "Electrons, at a point near k = (0.33, 0, 0): the conductivity mass is 0.67, and α uses ⟨√m⟩² = 0.68. Summed over the polar modes, α is 3.11, and with a mean phonon of 68 meV the length √(ħ/2mω) is 9.1 Å. The polaron is bound by 220 meV, and its mass is 1.3. None of these numbers for the electrons counts as a value, since in r²SCAN another valley at Γ, or a flat stretch of the band, lies within 0.05 eV of their edge, and the model leaves that out.", "Holes, at Γ: the conductivity mass is 1.3, and α uses ⟨√m⟩² = 1.3. Summed over the polar modes, α is 4.39, and with a mean phonon of 68 meV the length √(ħ/2mω) is 6.5 Å. The polaron is bound by 317 meV, and its mass is 4.0."]}, "run_times": {"this_property": ["r²SCAN DFPT Γ-point phonons, permittivity and Born charges with their ground state (18 atoms, 3×3×3 k-mesh, further k-points of its own for the field's response): 29 s on 16 vCPUs (Intel Xeon).", "r²SCAN single point with band energies, 2 runs (18 atoms, 3×3×3 k-mesh): 7 s (bands at 49 k-points) and 8 s (bands at 99 k-points) on 16 vCPUs (Intel Xeon).", "r²SCAN single point with band energies, 3 runs (18 atoms, 3×3×3 k-mesh): from 8 s (bands at 1 k-point) to 9 s (bands at 3 k-points) on 4 vCPUs (Intel Xeon), summing to 26 s.", "Together these used 13 vCPU-minutes."]}}